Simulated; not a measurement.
{"formula": "GdNiBi", "space_group": "F-43m", "property": "infrared spectrum", "method": {"name": "r²SCAN, from the harmonic vibrations at Γ and the Born charges, with those charges from Berry phases, and with the electronic permittivity in HSE06", "program": "dft", "known_error": "In our tests of r²SCAN on 200 measured infrared and Raman lines of 41 crystals, half of the frequencies were within 1.6% and nine in ten within 7%, soft ones worst, but no intensity was compared with a measurement; none of those tests was on a magnet."}, "notes": ["In our tests HSE06's electronic permittivity was 5% below the measured one in MnO, and 7 to 25% below PBEsol+U's in four oxides.", "By symmetry, the optical modes are 2T2, seen in both Raman and infrared spectra.", "Only a few kinds of bond are examined in naming a mode's motion, so it may also stretch others.", "The magnetic order has less symmetry than the atoms, and the modes are averaged over its domains, so any splitting that it causes is left out.", "The lines are at their harmonic, transverse frequencies. Stability away from Γ wasn't calculated. Intensities are areas, averaged over directions and for a mole of the formula as it's written. A relative one has the largest as 100. Only the main shares of the kinetic energy are given.", "The values leave out spin–orbit coupling.", "The remaining notes are on the crystal's structure and ground state.", "Without spin–orbit coupling, the gap in r²SCAN of a compound of Pb, Bi or Po can be far wider than the real one, as it is in PbTe and Bi₂Te₃.", "r²SCAN can choose the wrong magnetic order, or give one to a crystal that really has none."], "values": {"infrared_active_lines": 2, "strongest_line_cm-1": 155, "its_intensity_km_per_mol": 281, "total_intensity_km_per_mol": 285, "highest_polar_longitudinal_frequency_cm-1": 167, "lines": [{"frequency_cm-1": 133, "symmetry": "T2", "relative_intensity": 1, "raman_active": true, "kinetic_energy": "Bi 50%, Gd 42%"}, {"frequency_cm-1": 155, "symmetry": "T2", "relative_intensity": 100, "raman_active": true, "kinetic_energy": "Ni 78%, Gd 21%", "motion": "stretches Ni–Bi"}]}, "structure": {"cell": {"a": 6.491}, "sites": [["Gd", "4a", 0, 0, 0], ["Ni", "4c", 0.25, 0.25, 0.25], ["Bi", "4b", 0.5, 0.5, 0.5]], "relaxed_in": "r²SCAN", "starting_structure": "a calculated one from the Materials Project"}, "ground_state": {"method": "r²SCAN", "program": "dft", "energy_above_hull_meV_per_atom": 4, "magnetic_order": "antiferromagnetic"}, "notes_on_the_results": {"notes": ["The Born charges, as means over directions and each element's atoms, are 2.08 for Gd, −2.03 for Ni and −0.06 for Bi. A flat surface's strongest phonon polariton, at which the permittivity is −1, lies at 167 cm⁻¹."]}, "run_times": {"this_property": ["r²SCAN finite-difference Γ-point phonons with their ground state (6 atoms, 196 k-points, spin-polarised): 74 s on 16 vCPUs (Intel Xeon).", "r²SCAN single point with Berry-phase polarisation (6 atoms, 8×8×8 k-mesh, spin-polarised): 16 s on 4 vCPUs (AMD EPYC).", "r²SCAN single point with Berry-phase polarisation, 6 runs (6 atoms, 8×8×8 k-mesh, spin-polarised): 25 to 52 s each on 16 vCPUs (Intel Xeon), summing to 3.5 min.", "HSE06 single point (6 atoms, 64 k-points, spin-polarised): 18 s on 16 vCPUs (Intel Xeon).", "HSE06 DFPT permittivity and Born charges with their ground state (6 atoms, 64 k-points, 784-point non-uniform k-mesh for the field's response in a reduced basis, 3×3×3 k-mesh for the exact exchange in that response, spin-polarised): 40 min on 32 vCPUs (Intel Xeon).", "Together these used 23 vCPU-hours."]}}